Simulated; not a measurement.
{"formula": "TlCuVCl5", "space_group": "C2/c", "property": "magnetic ordering temperature, exchange couplings and magnons", "method": {"name": "r²SCAN+U+rVV10 (U = 1 eV on V) fit to collinear orders' energies, with a classical Monte Carlo", "program": "The DFT code and UppASD 6.0.2", "known_error": "On oxides and fluorides with a U it was mostly too low, and came within a quarter of the measured ordering temperature for 7 of 9 in our first test but only 1 of 11 in a second, where it gave 0.1 to 2 times the measured one, and it was far too high for a ferromagnetic iodide."}, "notes": ["The couplings are from the energies of collinear orders, with the relaxed crystal held. 16 runs were made, in cells of up to 32 atoms. The k-meshes have 24 to 48 points.", "The Curie–Weiss temperature is much rougher than an ordering temperature, and can have the wrong sign where couplings compete.", "A coupling's neighbours are the number of such pairs that an atom of its first site has, on average.", "With the same couplings, quantum spins S would have mean-field and Curie–Weiss temperatures (S + 1)/S times as large as these classical ones.", "With a U the couplings and magnons may still be too strong. Classical spins order too low, which can hide that in the temperature.", "The values leave out spin–orbit coupling.", "The remaining notes are on the crystal's structure and ground state.", "r²SCAN binds monovalent Cu in halides too weakly against divalent Cu and the metal, by 0.3 to 0.5 eV for each Cu atom in our tests against measurement. So it makes the real CuCl, CuBr and CuI unstable, and halides with less Cu too stable.", "In our tests on five chlorides and bromides, the gap in r²SCAN with a U was up to 1.5 eV too narrow.", "r²SCAN+U+rVV10 can choose the wrong magnetic order, or give one to a crystal that really has none."], "structure": {"cell": {"a": 8.07, "b": 11.048, "c": 9.056, "beta": 109.63}, "sites": [["Tl", "4e", 0, 0.3513, 0.25], ["Cu", "4e", 0, 0.6809, 0.25], ["V", "4a", 0, 0, 0], ["Cl", "4e", 0, 0.0741, 0.25], ["Cl", "8f", 0.1046, 0.1959, 0.598], ["Cl", "8f", 0.2026, 0.4269, 0.9485]], "relaxed_in": "r²SCAN+U+rVV10 (U = 1 eV on V)", "starting_structure": "a calculated one from the Alexandria database"}, "values": {"curie_temperature_K": 17, "mean_field_temperature_K": 22, "curie_weiss_temperature_K": 22, "model_keeps_the_order": true, "magnon_bandwidth_meV": 11, "spin_wave_stiffness_meV_Å2": 44, "exchange_stiffness_pJ_per_m": 0.19, "mean_spins_with_what_they_induce_μB": {"V": 2.0}, "chief_couplings": [{"pair": "V–V", "distance_Å": 4.53, "neighbours": 2, "J_meV": -0.13}, {"pair": "V–V", "distance_Å": 6.84, "neighbours": 2, "J_meV": 0.74}, {"pair": "V–V", "distance_Å": 6.84, "neighbours": 2, "J_meV": 0.07}, {"pair": "V–V", "distance_Å": 7.42, "neighbours": 4, "J_meV": 0.93}, {"pair": "V–V", "distance_Å": 7.82, "neighbours": 2, "J_meV": 0.18}, {"pair": "V–V", "distance_Å": 8.07, "neighbours": 2, "J_meV": 0.05}, {"pair": "V–V", "distance_Å": 9.06, "neighbours": 2, "J_meV": 0.11}]}, "ground_state": {"method": "r²SCAN+U+rVV10", "program": "dft", "energy_above_hull_meV_per_atom": 31, "magnetic_order": "ferromagnetic"}, "notes_on_the_results": {"notes": ["They are fitted to E = −Σ J e·e over pairs of unit vectors, so a positive J favours parallel spins. There are 7 couplings, out to 9.1 Å, which take in those of longer bonds. The fit has no separate term for one bond within that reach, at 8.92 Å, so its coupling is either missing or taken in by others. The fit misses the energies by 0.03 meV per spin, where those energies span 5.4 meV per spin.", "All of one atom's couplings add up to: V +5.77 meV.", "In the model this order is stable against every small turn, so no spiral, canting or other order lies lower.", "The magnons are from linear spin-wave theory without anisotropy. Their stiffness is the geometric mean of three principal values that run from 17 to 81 meV Å²."]}, "run_times": {"this_property": ["r²SCAN+U+rVV10 single point, 16 runs (spin-polarised): from 7 s (16 atoms, 48 k-points) to 1.9 min (32 atoms, 30 k-points) on 16 vCPUs, summing to 16 min.", "UppASD, classical Heisenberg Monte Carlo temperature scan with the model's ground state and spin waves (2 spins and 16 couplings per cell, supercells of some thousands of spins): 16 s on 16 vCPUs (Intel Xeon).", "Together these used 4.4 vCPU-hours."]}}